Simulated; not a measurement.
{"formula": "Rb2Li2SiO4", "space_group": "P-1", "property": "point defect", "of": {"defect": "P on Si's site"}, "method": {"name": "HSE06 supercell at one k-point, with the atoms held where r²SCAN left them after a search in PBEsol, and corrected for its size", "program": "VASP 6.6.1, with our DFT code for the band gap and the permittivities, and pydefect 0.10.1 for the correction"}, "notes": ["Charges from +1 to −1 were calculated, in a supercell of 72 atoms whose images lie 10.3 Å apart. There, at one mean-value k-point, away from Γ, VASP relaxed ten defect structures with PBEsol, and then, with r²SCAN, the best at each charge that the defect held. A relaxation stops, often at its first step in the second functional, once it is predicted to gain under 4 meV more in the first or 8 meV in the second, and that gain is counted. One that runs out of steps may have up to 50 meV left. The size correction (after Kumagai and Oba) uses a static permittivity of 7.0 to 9.9 by axis.", "Only the nearest neighbours are listed, so longer bonds may be left out.", "The remaining notes are on the crystal's structure and ground state.", "The gap in r²SCAN is typically 20 to 30% too narrow, by our tests."], "caution": "Some of these results are doubtful; see the notes after them.", "values": {"host_band_gap_eV": 5.73, "stable_charges": null, "transition_levels": [{"charges": "+1/-1", "above_valence_band_eV": null, "below_conduction_band_eV": null}]}, "structure": {"cell": {"a": 5.458, "b": 5.634, "c": 8.672, "alpha": 83.65, "beta": 74.92, "gamma": 85.94}, "sites": [["Rb", "2i", 0.025, 0.1521, 0.2651], ["Rb", "2i", 0.2911, 0.7256, 0.0205], ["Li", "2i", 0.1971, 0.593, 0.4197], ["Li", "2i", 0.4287, 0.1857, 0.4387], ["Si", "2i", 0.3535, 0.3137, 0.72], ["O", "2i", 0.1398, 0.3581, 0.6128], ["O", "2i", 0.2298, 0.2057, 0.9023], ["O", "2i", 0.4196, 0.8663, 0.3807], ["O", "2i", 0.4994, 0.5598, 0.7191]], "relaxed_in": "r²SCAN", "starting_structure": "a calculated one from the Materials Project"}, "ground_state": {"method": "r²SCAN", "program": "our DFT code", "energy_above_hull_meV_per_atom": 0, "magnetic_order": "none"}, "notes_on_the_results": {"notes": ["VASP then ran HSE06 on two of the defect's structures and on the perfect cell, with the atoms held. Those are the states that were stable in r²SCAN or might become so, and the hybrid hasn't tested any other charge. The valence-band top is the perfect cell's highest level, moved by r²SCAN's step from its k-point to the true top, and the gap of 5.7 eV is HSE06's by our DFT code.", "As the Fermi level rises through the gap, the defect's charge seems to go from +1 to −1. (+1/−1) isn't settled: at a charge of 0, the search for a trapped electron found only one that has at most a quarter of its orbital on any one atom, and whose depth this method can't give. Such a carrier can still be a small polaron that one atom shares with its neighbours. By r²SCAN or r²SCAN+rVV10, with the self-interaction taken out, most that we examined had over two thirds of their orbital on seven atoms. Whatever that state's energy, the charges +1 and −1 cross 5.25 eV above the valence-band top and 0.48 eV below the conduction-band bottom, so the donor level is at least that deep. The charge of −1 may not be stable at all, since the state at a charge of 0 may lie lower.", "Counting from the valence-band top, the study from r²SCAN's energies, in the same gap, has (+1/−1) unsettled at 5.18 eV.", "At a charge of +1, it has 4 O at 1.52 to 1.57 Å, where Si had 4 O at 1.62 to 1.67 Å. At a charge of −1, it has 3 O at 1.58 to 1.63 Å, where Si had 4 O at 1.62 to 1.67 Å (of which 1 O is now 3.05 Å away), and lies 0.3 Å off the site, and one O atom has moved 1.2 Å away from the defect's site.", "HSE06 often makes so wide a gap too narrow, by a few tenths of an eV or, in the widest, by over 2 eV, so levels may lie further from one edge or both than is given, and one just inside the true gap may be missed."], "on_the_method": {"known_error": "Twenty donors' levels were 0.13 eV from measured ones on average, but the eight deeper than 0.1 eV were 0.3 off and the worst 1.2."}}, "run_times": {"this_property": ["Our DFT code, r²SCAN single point (18 atoms, 36 k-points): 9 s on 4 vCPUs (Intel Xeon).", "Our DFT code, HSE06 single point with band energies (18 atoms, 24 k-points, bands at 1 k-point): 49 s on 16 vCPUs (AMD EPYC).", "Our DFT code, r²SCAN single point with band energies (18 atoms, 84 k-points, bands at 4 k-points): 8 s on 16 vCPUs (Intel Xeon).", "Our DFT code, r²SCAN DFPT Γ-point phonons, permittivity and Born charges with their ground state (18 atoms, 36 k-points, further k-points of its own for the field's response): 1.7 min on 4 vCPUs (Intel Xeon 6975P-C).", "pydefect, finite-size charge corrections, 16 runs: 2 to 4 s each on 4 vCPUs, summing to 41 s.", "Its runs, timed or not, include those on the perfect crystal, and the semilocal search for the defect's structures."]}}